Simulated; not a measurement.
{"series": "Ions by the loss of F from MF4(NCMe), in the gas", "what_changes": "the central atom, M", "about": "These values are gathered from the members' own records, and the series may have further members that aren't given here. A pair of members is compared in the methods that have both. The methods disagree on it if two put it in opposite orders, each by more than any stated margin, and it's otherwise too close to tell if one is within that margin. Signs are counted likewise. A percentage is null where the mean size is within the margin. Agreement between methods doesn't show that they're right.", "quantities": [{"quantity": "the threshold at 0 K of dissociative attachment, with the electron on what is lost, in eV", "methods_and_checks": ["A threshold is the least energy that an electron has to bring for the parts at rest, with no barrier or resonance calculated, and a negative one means that the step gives out energy. Single points in PySCF, in a triple-zeta basis with diffuse functions (quadruple zeta for CCSD(T)), on ωB97X-D3(BJ) structures, with a shared spin–orbit shift and, unless the value is vertical, zero-point energy. A member may never have been made. Each ion has the lowest form that any start reached. Other isomers weren't searched for, and may lie lower. Thresholds of attachment aren't checked against measurements."], "members": [{"member": "e⁻ + TiF4(NCMe) → TiF3(NCMe) + F⁻", "ωB97M-V": 1.9, "PBE0-D3(BJ)": 2.01, "r²SCAN-D4": 2.42, "B2GP-PLYP-D3(BJ)": 2.03, "CCSD(T)": 2.11}, {"member": "e⁻ + ZrF4(NCMe) → ZrF3(NCMe) + F⁻", "note": "ZrF3(NCMe) has 1 further Zr–C contact at a bonding distance (2.33 Å).", "ωB97M-V": 3.04, "PBE0-D3(BJ)": 2.83, "r²SCAN-D4": 2.87, "B2GP-PLYP-D3(BJ)": 3.05, "CCSD(T)": 3.12}, {"member": "e⁻ + HfF4(NCMe) → HfF3(NCMe) + F⁻", "note": "HfF3(NCMe) has 1 further Hf–C contact at a bonding distance (2.35 Å).", "ωB97M-V": 3.1, "PBE0-D3(BJ)": 2.9, "r²SCAN-D4": 2.95, "B2GP-PLYP-D3(BJ)": 3.12, "CCSD(T)": 3.2}, {"member": "e⁻ + GeF4(NCMe) → GeF3(NCMe) + F⁻", "ωB97M-V": 1.84, "PBE0-D3(BJ)": 1.84, "r²SCAN-D4": 1.85, "B2GP-PLYP-D3(BJ)": 1.92}, {"member": "e⁻ + SnF4(NCMe) → SnF3(NCMe) + F⁻", "ωB97M-V": 1.42, "PBE0-D3(BJ)": 1.39, "r²SCAN-D4": 1.43, "B2GP-PLYP-D3(BJ)": 1.41}], "agreement": {"margin": 0.05, "all methods": {"on_each_member's_sign": {"agree": 5, "disagree": 0}, "on_each_pair's_order": {"agree": 10, "disagree": 0}}, "PBE0-D3(BJ) against ωB97M-V": {"on_each_member's_sign": {"agree": 5, "disagree": 0}, "on_each_pair's_order": {"agree": 10, "disagree": 0}, "mean_difference": -0.066, "mean_absolute_difference_as_percent_of_the_mean_size": 4.9, "mean_absolute_difference_in_changes_between_members_as_percent_of_their_mean_size": 18.4}, "r²SCAN-D4 against ωB97M-V": {"on_each_member's_sign": {"agree": 5, "disagree": 0}, "on_each_pair's_order": {"agree": 10, "disagree": 0}, "mean_difference": 0.044, "mean_absolute_difference_as_percent_of_the_mean_size": 7.6, "mean_absolute_difference_in_changes_between_members_as_percent_of_their_mean_size": 33.8}, "B2GP-PLYP-D3(BJ) against ωB97M-V": {"on_each_member's_sign": {"agree": 5, "disagree": 0}, "on_each_pair's_order": {"agree": 10, "disagree": 0}, "mean_difference": 0.046, "mean_absolute_difference_as_percent_of_the_mean_size": 2.2, "mean_absolute_difference_in_changes_between_members_as_percent_of_their_mean_size": 7.7}, "CCSD(T) against ωB97M-V": {"on_each_member's_sign": {"agree": 3, "disagree": 0}, "on_each_pair's_order": {"agree": 3, "disagree": 0}, "mean_difference": 0.13, "mean_absolute_difference_as_percent_of_the_mean_size": 4.9, "mean_absolute_difference_in_changes_between_members_as_percent_of_their_mean_size": 10.8}}}, {"quantity": "the threshold at 0 K of dissociative ionisation, in eV", "methods_and_checks": ["A threshold is the least energy that an electron has to bring for the parts at rest, with no barrier or resonance calculated, and a negative one means that the step gives out energy. Single points in PySCF, in a triple-zeta basis with diffuse functions (quadruple zeta for CCSD(T)), on ωB97X-D3(BJ) structures, with a shared spin–orbit shift and, unless the value is vertical, zero-point energy. A member may never have been made. Each ion has the lowest form that any start reached. Other isomers weren't searched for, and may lie lower. The check that follows covers only the members that are marked as within it. On 16 measured thresholds of dissociative ionisation (of halomethanes, three hydrides and three carbonyls), ωB97M-V is off by a mean of 0.25 eV (2.1%), which passes the limit of 3% that was set beforehand, as do its trends."], "members": [{"member": "e⁻ + TiF4(NCMe) → TiF3(NCMe)⁺ + F + 2 e⁻", "ωB97M-V": 12.21, "PBE0-D3(BJ)": 12.06, "r²SCAN-D4": 12.21, "B2GP-PLYP-D3(BJ)": 12.19, "CCSD(T)": 12.31}, {"member": "e⁻ + ZrF4(NCMe) → ZrF3(NCMe)⁺ + F + 2 e⁻", "ωB97M-V": 12.27, "PBE0-D3(BJ)": 12.1, "r²SCAN-D4": 12.23, "B2GP-PLYP-D3(BJ)": 12.29, "CCSD(T)": 12.39}, {"member": "e⁻ + HfF4(NCMe) → HfF3(NCMe)⁺ + F + 2 e⁻", "ωB97M-V": 12.37, "PBE0-D3(BJ)": 12.19, "r²SCAN-D4": 12.34, "B2GP-PLYP-D3(BJ)": 12.39, "CCSD(T)": 12.47}, {"member": "e⁻ + GeF4(NCMe) → GeF3(NCMe)⁺ + F + 2 e⁻", "ωB97M-V": 11.98, "PBE0-D3(BJ)": 11.82, "r²SCAN-D4": 11.97, "B2GP-PLYP-D3(BJ)": 11.96}, {"member": "e⁻ + SnF4(NCMe) → SnF3(NCMe)⁺ + F + 2 e⁻", "ωB97M-V": 12.13, "PBE0-D3(BJ)": 11.97, "r²SCAN-D4": 12.15, "B2GP-PLYP-D3(BJ)": 12.11}], "agreement": {"margin": 0.05, "all methods": {"on_each_member's_sign": {"agree": 5, "disagree": 0}, "on_each_pair's_order": {"agree": 9, "disagree": 0, "too_close_to_tell": 1}}, "PBE0-D3(BJ) against ωB97M-V": {"on_each_member's_sign": {"agree": 5, "disagree": 0}, "on_each_pair's_order": {"agree": 9, "disagree": 0, "too_close_to_tell": 1}, "mean_difference": -0.164, "mean_absolute_difference_as_percent_of_the_mean_size": 1.3, "mean_absolute_difference_in_changes_between_members_as_percent_of_their_mean_size": 7.6}, "r²SCAN-D4 against ωB97M-V": {"on_each_member's_sign": {"agree": 5, "disagree": 0}, "on_each_pair's_order": {"agree": 9, "disagree": 0, "too_close_to_tell": 1}, "mean_difference": -0.012, "mean_absolute_difference_as_percent_of_the_mean_size": 0.2, "mean_absolute_difference_in_changes_between_members_as_percent_of_their_mean_size": 16.3}, "B2GP-PLYP-D3(BJ) against ωB97M-V": {"on_each_member's_sign": {"agree": 5, "disagree": 0}, "on_each_pair's_order": {"agree": 10, "disagree": 0}, "mean_difference": -0.004, "mean_absolute_difference_as_percent_of_the_mean_size": 0.2, "mean_absolute_difference_in_changes_between_members_as_percent_of_their_mean_size": 13.0}, "CCSD(T) against ωB97M-V": {"on_each_member's_sign": {"agree": 3, "disagree": 0}, "on_each_pair's_order": {"agree": 3, "disagree": 0}, "mean_difference": 0.107, "mean_absolute_difference_as_percent_of_the_mean_size": 0.9, "mean_absolute_difference_in_changes_between_members_as_percent_of_their_mean_size": 12.5}}}, {"quantity": "the threshold at 0 K of dissociative attachment, with the electron on what remains, in eV", "methods_and_checks": ["A threshold is the least energy that an electron has to bring for the parts at rest, with no barrier or resonance calculated, and a negative one means that the step gives out energy. Single points in PySCF, in a triple-zeta basis with diffuse functions (quadruple zeta for CCSD(T)), on ωB97X-D3(BJ) structures, with a shared spin–orbit shift and, unless the value is vertical, zero-point energy. A member may never have been made. Each ion has the lowest form that any start reached. Other isomers weren't searched for, and may lie lower. Thresholds of attachment aren't checked against measurements."], "members": [{"member": "e⁻ + TiF4(NCMe) → TiF3(NCMe)⁻ (rearranged) + F", "note": "TiF3(NCMe)⁻ has 1 stretched or broken C–C bond (3.68 Å) and 1 new Ti–C contact at a bonding distance (2.09 Å). So this value isn't comparable with an intact ion's. That form came from a start with a ligand already split, which anions with most other ligands didn't have.", "ωB97M-V": 3.22, "PBE0-D3(BJ)": 3.36, "r²SCAN-D4": 3.47, "B2GP-PLYP-D3(BJ)": 3.32, "CCSD(T)": 3.24}, {"member": "e⁻ + ZrF4(NCMe) → ZrF3(NCMe)⁻ (rearranged) + F", "note": "ZrF3(NCMe)⁻ has 1 stretched or broken C–C bond (3.92 Å) and 1 new Zr–C contact at a bonding distance (2.25 Å). So this value isn't comparable with an intact ion's.", "ωB97M-V": 3.38, "PBE0-D3(BJ)": 3.51, "r²SCAN-D4": 3.57, "B2GP-PLYP-D3(BJ)": 3.46, "CCSD(T)": 3.42}, {"member": "e⁻ + HfF4(NCMe) → HfF3(NCMe)⁻ (rearranged) + F", "note": "HfF3(NCMe)⁻ has 1 stretched or broken C–C bond (3.96 Å) and 1 new Hf–C contact at a bonding distance (2.25 Å). So this value isn't comparable with an intact ion's.", "ωB97M-V": 3.27, "PBE0-D3(BJ)": 3.41, "r²SCAN-D4": 3.48, "B2GP-PLYP-D3(BJ)": 3.38, "CCSD(T)": 3.34}, {"member": "e⁻ + GeF4(NCMe) → GeF3(NCMe)⁻ (as loosely held pieces) + F", "note": "GeF3(NCMe)⁻ has 1 stretched or broken Ge–N bond (6.31 Å). Without the long bond, its pieces are GeF3 (Hirshfeld charge -0.87) and C2H3N (Hirshfeld charge -0.13). So this value isn't comparable with an intact ion's.", "ωB97M-V": 1.05, "PBE0-D3(BJ)": 1.09, "r²SCAN-D4": 1.24, "B2GP-PLYP-D3(BJ)": 1.22}, {"member": "e⁻ + SnF4(NCMe) → SnF3(NCMe)⁻ (as loosely held pieces) + F", "note": "SnF3(NCMe)⁻ has 1 stretched or broken Sn–N bond (6.38 Å). Without the long bond, its pieces are SnF3 (Hirshfeld charge -0.87) and C2H3N (Hirshfeld charge -0.13). So this value isn't comparable with an intact ion's.", "ωB97M-V": 0.47, "PBE0-D3(BJ)": 0.43, "r²SCAN-D4": 0.61, "B2GP-PLYP-D3(BJ)": 0.43}], "agreement": {"margin": 0.05, "all methods": {"on_each_member's_sign": {"agree": 5, "disagree": 0}, "on_each_pair's_order": {"agree": 9, "disagree": 0, "too_close_to_tell": 1}}, "PBE0-D3(BJ) against ωB97M-V": {"on_each_member's_sign": {"agree": 5, "disagree": 0}, "on_each_pair's_order": {"agree": 9, "disagree": 0, "too_close_to_tell": 1}, "mean_difference": 0.082, "mean_absolute_difference_as_percent_of_the_mean_size": 4.3, "mean_absolute_difference_in_changes_between_members_as_percent_of_their_mean_size": 5.7}, "r²SCAN-D4 against ωB97M-V": {"on_each_member's_sign": {"agree": 5, "disagree": 0}, "on_each_pair's_order": {"agree": 9, "disagree": 0, "too_close_to_tell": 1}, "mean_difference": 0.196, "mean_absolute_difference_as_percent_of_the_mean_size": 8.6, "mean_absolute_difference_in_changes_between_members_as_percent_of_their_mean_size": 3.0}, "B2GP-PLYP-D3(BJ) against ωB97M-V": {"on_each_member's_sign": {"agree": 5, "disagree": 0}, "on_each_pair's_order": {"agree": 9, "disagree": 0, "too_close_to_tell": 1}, "mean_difference": 0.084, "mean_absolute_difference_as_percent_of_the_mean_size": 4.4, "mean_absolute_difference_in_changes_between_members_as_percent_of_their_mean_size": 5.6}, "CCSD(T) against ωB97M-V": {"on_each_member's_sign": {"agree": 3, "disagree": 0}, "on_each_pair's_order": {"agree": 2, "disagree": 0, "too_close_to_tell": 1}, "mean_difference": 0.0433, "mean_absolute_difference_as_percent_of_the_mean_size": 1.3, "mean_absolute_difference_in_changes_between_members_as_percent_of_their_mean_size": 31.2}}}]}